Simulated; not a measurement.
{"formula": "InI3", "space_group": "C2/c", "property": "relaxed structure and formation energy", "method": {"name": "r²SCAN+rVV10", "program": "dft", "known_error": "On crystals of molecules or chains in our tests, it missed measured formation enthalpies by 0.07 eV per atom and volumes by 3% on average. Its competing phases and elements may have used any of our builds. Put on one zero, their energies agreed within 0.13 meV per atom in nine of ten, but about one magnetic run in fifty ended in another state."}, "notes": ["The values with spin–orbit coupling rest on a further run, with no atom moved. All the others leave it out.", "The hull is built from a list of measured and predicted phases of these elements, in the same method. Most of those were relaxed by a learned potential and then loosely by DFT, which in a few left the potential's cell as it was.", "A label such as I1 counts that element's sites, in the structure's order.", "The formation energy is relative to fcc In and solid I₂.", "The gap of a halide in r²SCAN+rVV10 is typically 25 to 35% too narrow, by our tests.", "With spin–orbit coupling a gap in r²SCAN+rVV10 is usually too narrow, so it needn't be nearer the real one than the gap without."], "caution": "Some of these results are doubtful; see the notes after them.", "values": {"formation_energy_eV_per_atom": -0.56, "energy_above_hull_meV_per_atom": 54, "cohesive_energy_eV_per_atom": 2.31, "band_gap_eV": 1.72, "gap_is_direct": true, "least_direct_gap_eV": 1.72, "density_g_per_cm3": 4.53, "volume_Å3_per_atom": 45.43, "magnetic_order": "none", "formation_energy_with_spin_orbit_eV_per_atom": -0.551, "band_gap_with_spin_orbit_eV": 1.59, "least_direct_gap_with_spin_orbit_eV": 1.59, "dimensions_of_bonding": 1, "is_polar": false, "nearest_neighbours_Å": {"In–I": 2.69}, "neighbours": {"In": "5 I (1 at 2.69, 2 at 2.78 and 2 at 3.08 Å)", "I1": "1 In at 2.69 Å", "I2": "2 In at 2.78 and 3.08 Å (90° apart)"}, "lowest_mixture_of_other_formulas": [{"formula": "InI4", "space_group": "C2/m", "share_of_atoms": 0.625, "formation_energy_eV_per_atom": -0.425, "structure_is_from": "Alexandria"}, {"formula": "InI2", "space_group": "Pnna", "share_of_atoms": 0.375, "formation_energy_eV_per_atom": -0.583, "structure_is_from": "the Materials Project"}], "energy_above_that_mixture_meV_per_atom": -76}, "measured": ["Measured on InI3 (P21/c): band gap 2.71 eV (powder, diffuse reflectance).", "Measured on InI3 (P21/c): cohesive energy 2.06 eV per atom (heats of formation).", "Measured on InI3 (monoclinic, P21/c): density 4.69 g/cm³ (298 K).", "Measured on InI3 (P21/c): formation enthalpy -236 kJ/mol.", "Measured on InI3 (P21/c): formation enthalpy -55 kcal/mol (298 K).", "Measured on InI3 (P21/c): formation enthalpy -238 kJ/mol, or -0.6167 eV/atom (298 K).", "Measured on InI3 (P21/c): optical gap 2.71 eV (from a Tauc plot for indirect transitions, at an unstated temperature, by diffuse reflectance, on a powder)."], "structure": {"cell": {"a": 12.031, "b": 12.09, "c": 7.568, "beta": 138.68}, "sites": [["In", "4e", 0, 0.0715, 0.25], ["I", "4e", 0, 0.2939, 0.25], ["I", "8f", 0.2262, 0.0681, 0.8504]], "relaxed_in": "r²SCAN+rVV10", "before_relaxation": {"source": "a calculated one from the Alexandria database", "space_group": "C2/c", "cell": {"a": 12.197, "b": 12.072, "c": 7.948, "beta": 130.55}, "sites": [["In", "4e", 0, 0.0688, 0.25], ["I", "4e", 0, 0.2935, 0.25], ["I", "8f", 0.201, 0.0558, 0.7707]]}}, "notes_on_the_results": {"notes": ["DFT reaches this structure both by itself and after a learned potential has taken the relaxation's first steps. No distortion of lower symmetry was looked for, except any that an order of spins or orbitals brings, so the crystal may be unstable against one.", "The crystal's relaxation moved far from the starting structure.", "Through its 5 I, In shares edges with 2 In.", "The strongest bonds, judged by their lengths, form chains, and the shortest contact between those is I–I at 4.00 Å.", "The crystal lies 54 meV per atom above another structure of this formula, one built by analogy with a form of InBr₃, in space group C2/m. That structure has a formation energy of −0.614 eV per atom and 39.3 Å³ per atom, and is listed with 8 atoms in its primitive cell. On its own mesh of k-points, that structure's gap is 1.8 eV in r²SCAN+rVV10.", "No moments survive from a start with parallel spins.", "The band gap is direct, at Γ."]}, "run_times": {"relaxation_and_ground_state": ["The learned potential PET-MAD, first guess at the structure, which DFT may not use (8 atoms): 9 s on 4 vCPUs (AMD EPYC).", "r²SCAN+rVV10 single point, 3 runs (8 atoms): from 9 s (16 k-points) to 13 s (3×3×3 k-mesh, spin-polarised) on 4 vCPUs (Intel Xeon), summing to 35 s.", "r²SCAN+rVV10 relaxation, 2 runs (8 atoms): 12 s (3×3×3 k-mesh, 8 steps) and 14 s (105 k-points, 2 steps) on 16 vCPUs (Intel Xeon).", "r²SCAN+rVV10 relaxation, 3 runs (8 atoms): from 13 s (16 k-points, 2 steps) to 28 s (16 k-points, 10 steps) on 4 vCPUs (Intel Xeon), summing to 56 s.", "r²SCAN+rVV10 single point with band energies (8 atoms, 3×3×3 k-mesh, bands at 64 k-points): 11 s on 16 vCPUs (Intel Xeon).", "r²SCAN+rVV10 single point with band energies (8 atoms, 3×3×3 k-mesh, bands at 5 k-points): 8 s on 4 vCPUs (Intel Xeon).", "r²SCAN+rVV10+SOC single point with band energies, 2 runs (8 atoms, 16 k-points): 16 s (bands at 10 k-points) and 19 s (with a search for the band edges over many further k-points) on 16 vCPUs (Intel Xeon).", "Together these used 26 vCPU-minutes."]}}